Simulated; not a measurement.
{"formula": "NaReH2Cl8", "space_group": "P-1", "property": "magnetic ground state among collinear orders", "method": {"name": "r²SCAN+rVV10", "program": "dft", "known_error": "On insulators without a U in our tests, it told rightly whether a magnet has a net moment or is an antiferromagnet in 124 of 135, missed measured ordered moments by 0.4 μB on average, and gave an order to 9 of 22 that really have none. Its competing phases and elements may have used any of our builds. Put on one zero, their energies agreed within 0.13 meV per atom in nine of ten, but about one magnetic run in fifty ended in another state."}, "notes": ["The moments are spins alone, and a site's is that within a sphere whose radius is about 0.4 of its atom's shortest bond. That holds only a third to three quarters of a 4d or 5d ion's spin.", "A label such as Cl1 counts that element's sites, in the structure's order.", "The values with spin–orbit coupling rest on a further run, with no atom moved and the spins started along c. All the others leave it out.", "The crystal's structure is within 0.1 Å of space group C2/m.", "Without a U, the gap in r²SCAN+rVV10 of a compound with moments on an open d shell can be several times too narrow.", "The magnetic orders were compared without spin–orbit coupling, which is strong on Re, and can change which is lowest."], "caution": "Some of these results are doubtful; see the notes after them.", "structure": {"cell": {"a": 6.053, "b": 6.068, "c": 7.676, "alpha": 88.72, "beta": 87.92, "gamma": 73.86}, "sites": [["Na", "1a", 0, 0, 0], ["Re", "1b", 0, 0, 0.5], ["H", "2i", 0.2815, 0.2878, 0.1867], ["Cl", "2i", 0.2328, 0.7753, 0.2872], ["Cl", "2i", 0.2368, 0.2373, 0.4946], ["Cl", "2i", 0.2255, 0.769, 0.7125], ["Cl", "2i", 0.2898, 0.2903, 0.0174]], "relaxed_in": "r²SCAN+rVV10", "starting_structure": "a calculated one from the Alexandria database"}, "values": {"magnetic_order": "antiferromagnetic", "kind_of_order_is_decided_in_this_method": false, "net_moment_μB_per_formula_unit": 0.0, "site_moments_μB": {"Re": [1.2, -1.2], "Cl1": [0.03, -0.03], "Cl3": [0.06, -0.06]}, "with_spin_orbit": {"sizes_of_spin_moments_μB": {"Re": 1.16}}, "without_it_on_the_same_k_points": {"sizes_of_spin_moments_μB": {"Re": 1.2}}, "list_of_orders": [{"order": "the ground state's order (spins opposed in none of the Re–Re pairs at 6.05 Å, none at 6.07 Å and all at 7.68 Å)", "energy_meV_per_magnetic_atom": -0.8}, {"order": "parallel spins", "energy_meV_per_magnetic_atom": 0}, {"order": "spins opposed in none of the Re–Re pairs at 6.05 Å, half at 6.07 Å and all at 7.68 Å", "energy_meV_per_magnetic_atom": 4.4}, {"order": "spins opposed in none of the Re–Re pairs at 6.05 Å, all at 6.07 Å and all at 7.68 Å", "energy_meV_per_magnetic_atom": 8.8}, {"order": "spins opposed in all of the Re–Re pairs at 6.05 Å, none at 6.07 Å and all at 7.68 Å", "energy_meV_per_magnetic_atom": 11.5}]}, "ground_state": {"method": "r²SCAN+rVV10", "program": "dft", "energy_above_hull_meV_per_atom": 10}, "notes_on_the_results": {"notes": ["By their coarse meshes of k-points, the list's energies can be several meV off.", "The crystal's relaxation moved far from the starting structure.", "The magnetic order is undecided, since the lowest states are too close to rank with confidence. One of them has a net moment of 2.0 μB per formula unit, and the values are for another. Spins are parallel out to 7.28 Å, and opposed in all of the Re–Re pairs at 7.68 Å and in all at 9.60 Å. The spins form alternating (001) layers, 7.7 Å apart. With its spins parallel, the net moment is 2.00 μB per formula unit, which counts the spin outside the spheres too.", "This is the lowest state found from 14 collinear starts. The list's distances and energies, per Re, are from rougher runs with fewer k-points, on the structure relaxed from parallel spins. With the two compared states relaxed and with the full k-points, this state lies 0.8 meV per Re below parallel spins. The list leaves out further states, from +9.6 up."]}}